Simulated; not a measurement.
{"material": "amorphous Si₂₇Se₇₃", "family": "selector and phase-change alloys", "design": {"base": "Se", "second": "Si", "second_percent": 27, "third": null, "third_percent": 0, "fourth": null, "fourth_percent": 0}, "nominal_atomic_percent": {"Se": 73.0, "Si": 27.0}, "method": "One cell of this glass, which learned potentials quenched from the melt and DFT then relaxed. One cell's values scatter about the glass's. The melts were cooled under a load, which was chosen to bring six trial glasses near their measured densities. So fast a quench leaves more disorder than a real glass has, and the composition may really crystallise or unmix. VASP then calculated the cells in r²SCAN+rVV10 at one k-point, without spin. A cell counts as relaxed if no force is over 0.15 eV/Å. A learned potential proposes how the ions follow a strain or a field, and directions in which it slides are pinned. That can leave one cell's modulus a fifth too high. The moduli are Voigt's averages, an upper bound. Neighbours are counted within 0.4 Å of the sum of their covalent radii but not across four-membered rings, and their means are over the atoms. The mean bond length averages each kind of bond's median. The formation energy is from the elements' crystals and molecules, whose runs had their own cutoff and k-meshes, with no correction. The electrons' responses are plain r²SCAN's. The spectrum is of independent electrons on a finer mesh, with the empty bands raised by HSE06's shift. Tauc's line is fitted where α is 100,000 to 400,000 per cm. The index is at 1550 nm, from that spectrum alone. The index leaves out the defects' absorption, below the Tauc gap or under 0.25 eV in r²SCAN. A nearly gapless cell's index can be a fifth from the others'.", "check_against_measurements": {"summary": "Against measurements on chalcogenide films and glasses, this method's mean error, and its root-mean-square error in a change, were: density 3% low and 4% (32 cases, and 1 with no value); Young's modulus 14% low and 20% (32 cases); index 7% high and 11% (18 cases); dielectric constant κ 4% high and 24% (8 cases, and 2 with no value); Tauc gap 22% low and 29% (27 cases). Over amorphous materials of all sorts, they were 1% high and 2% for 50 bond lengths, and 1% high and 13% for 53 coordination numbers. Between like materials the Tauc gap did no better than predicting no change. There were too few cases to judge dielectric constant κ. No formation energy or thermal conductivity was compared.", "properties": {"density": {"bar": "met", "least_change_taken_as_resolved": "10%"}, "Young's modulus": {"bar": "missed, with an error in a change of 20%, against a bar of 13% and 44% for predicting no change", "least_change_taken_as_resolved": "22%"}, "refractive index": {"bar": "missed, with an error in a change of 11%, against a bar of 3.5% and 22% for predicting no change", "least_change_taken_as_resolved": "13%"}, "mean bond length": {"bar": "missed, with an error in a change of 2.7% among films, against a bar of 2% and 22% for predicting no change", "least_change_taken_as_resolved": "4%"}, "mean coordination number": {"bar": "missed, with an error in a change of 13% (15% among films), against a bar of 10% and 69% for predicting no change", "least_change_taken_as_resolved": "17%"}}, "failed": {"Tauc gap, between like materials": "an error in a change of 29%, against a bar of 9% and 24% for predicting no change"}}, "atoms_in_the_cell": {"Se": 73, "Si": 27}, "density_g_per_cm3": 3.368, "youngs_modulus_gpa": 11.183, "mean_coordination": 2.54, "mean_bond_length_angstrom": 2.3, "formation_energy_ev_per_atom": -0.313, "static_dielectric_constant": 5.581, "refractive_index": 2.116, "tauc_gap_ev": 2.185, "bulk_modulus_gpa": 8.022, "shear_modulus_gpa": 4.411, "electronic_dielectric_constant": 4.573, "hse06_gap_between_levels_at_gamma_ev": 2.402, "failures": [], "structure_from_the_learned_potential": {"cubic_cell_side_angstrom": 14.685, "positions_angstrom": {"Se": [[7.166, 10.629, 10.346], [11.454, 10.111, 2.817], [14.21, 0.984, 7.093], [2.417, 9.037, 11.349], [13.931, 12.445, 3.681], [4.227, 14.373, 2.711], [0.354, 7.958, 14.333], [2.514, 1.391, 12.155], [11.491, 1.383, 8.785], [9.681, 1.151, 1.556], [8.37, 1.185, 10.39], [7.831, 14.611, 4.462], [1.14, 0.323, 5.504], [3.172, 5.317, 7.164], [9.921, 3.62, 12.588], [5.031, 7.106, 9.688], [11.181, 7.646, 8.451], [13.431, 13.996, 11.509], [2.229, 5.249, 12.232], [14.374, 10.571, 9.712], [7.633, 4.771, 0.245], [9.973, 7.19, 5.22], [0.275, 6.821, 9.123], [13.218, 12.316, 13.195], [10.206, 1.166, 6.783], [0.878, 12.707, 5.396], [10.254, 12.535, 9.604], [0.617, 0.998, 9.144], [8.656, 13.083, 13.035], [2.567, 3.866, 3.741], [4.034, 3.381, 0.416], [2.856, 6.587, 1.054], [10.702, 12.415, 5.753], [8.791, 4.696, 8.047], [10.255, 10.002, 12.298], [13.025, 9.68, 6.186], [1.399, 0.713, 14.135], [6.975, 13.58, 7.996], [4.787, 1.235, 6.024], [9.378, 10.515, 6.272], [13.41, 8.694, 3.055], [5.648, 5.657, 3.377], [13.574, 8.549, 12.562], [3.23, 13.58, 8.162], [11.529, 0.523, 12.075], [6.438, 7.531, 7.848], [8.565, 6.966, 10.92], [6.901, 1.413, 13.812], [7.054, 8.474, 1.424], [11.375, 4.594, 1.421], [12.162, 4.471, 6.706], [12.929, 1.046, 0.607], [1.509, 3.224, 9.299], [0.351, 4.142, 0.792], [10.419, 7.203, 14.21], [12.591, 2.148, 3.944], [13.593, 7.215, 1.326], [0.62, 6.706, 5.217], [5.335, 6.99, 13.167], [5.044, 11.879, 5.457], [6.367, 2.544, 2.697], [9.166, 3.667, 4.441], [13.835, 3.045, 12.17], [4.018, 11.575, 9.113], [5.826, 10.65, 13.636], [6.258, 3.997, 11.338], [0.796, 11.764, 13.26], [2.439, 9.058, 7.49], [7.161, 12.082, 2.287], [3.933, 10.69, 2.207], [5.35, 13.891, 11.442], [6.875, 5.459, 6.915], [4.146, 7.316, 4.151]], "Si": [[7.37, 0.021, 12.08], [12.284, 11.214, 4.639], [8.433, 1.823, 3.327], [2.308, 4.776, 14.461], [6.428, 6.289, 11.307], [1.223, 8.896, 9.398], [0.418, 10.051, 11.815], [14.473, 2.333, 14.244], [5.742, 0.801, 4.012], [7.676, 3.442, 13.061], [8.889, 8.204, 12.795], [5.983, 10.469, 1.213], [5.988, 12.499, 9.748], [2.674, 5.745, 4.99], [9.847, 4.983, 14.421], [11.569, 2.371, 1.905], [1.576, 6.947, 7.275], [3.883, 4.852, 2.149], [11.045, 2.881, 5.493], [10.446, 5.958, 7.085], [10.928, 8.833, 6.516], [6.796, 8.6, 13.85], [8.983, 11.629, 11.309], [5.092, 12.349, 3.236], [1.32, 3.255, 11.555], [5.04, 13.766, 6.787], [10.327, 0.041, 10.208]]}}, "structure_relaxed_by_dft": {"cubic_cell_side_angstrom": 14.762, "positions_angstrom": {"Se": [[7.163, 10.737, 10.4], [11.519, 10.1, 2.911], [14.262, 0.943, 7.152], [2.456, 9.079, 11.431], [14.074, 12.364, 3.793], [4.226, 14.459, 2.786], [0.355, 8.078, 14.412], [2.462, 1.383, 12.233], [11.534, 1.399, 8.837], [9.688, 1.273, 1.537], [8.407, 1.235, 10.468], [7.873, 14.703, 4.42], [1.115, 0.273, 5.557], [3.256, 5.271, 7.15], [9.958, 3.697, 12.724], [5.031, 7.049, 9.713], [11.33, 7.564, 8.568], [13.489, 14.132, 11.519], [2.254, 5.256, 12.256], [14.521, 10.567, 9.696], [7.636, 4.816, 0.282], [10.049, 7.198, 5.345], [0.396, 6.786, 9.191], [13.291, 12.41, 13.171], [10.356, 1.068, 6.783], [0.938, 12.718, 5.493], [10.282, 12.64, 9.678], [0.603, 0.954, 9.199], [8.659, 13.182, 13.09], [2.614, 3.842, 3.716], [4.043, 3.419, 0.365], [2.825, 6.611, 1.035], [10.847, 12.376, 5.889], [8.844, 4.661, 8.098], [10.261, 10.076, 12.311], [13.155, 9.585, 6.225], [1.317, 0.767, 14.215], [6.982, 13.681, 8.107], [4.841, 1.25, 6.083], [9.523, 10.501, 6.507], [13.395, 8.554, 3.095], [5.655, 5.732, 3.345], [13.677, 8.656, 12.607], [3.211, 13.592, 8.079], [11.585, 0.564, 12.131], [6.472, 7.486, 7.9], [8.563, 7.072, 10.955], [6.933, 1.447, 13.901], [7.052, 8.575, 1.397], [11.365, 4.723, 1.48], [12.222, 4.425, 6.768], [12.907, 1.168, 0.56], [1.571, 3.159, 9.323], [0.324, 4.207, 0.732], [10.414, 7.309, 14.282], [12.599, 2.174, 3.925], [13.589, 7.257, 1.227], [0.659, 6.703, 5.285], [5.369, 7.024, 13.223], [5.523, 12.052, 5.444], [6.357, 2.591, 2.753], [9.183, 3.675, 4.527], [13.904, 3.105, 12.175], [3.995, 11.664, 9.202], [5.75, 10.701, 13.679], [6.323, 4.03, 11.421], [0.81, 11.902, 13.221], [2.55, 9.027, 7.557], [7.168, 12.215, 2.148], [3.952, 10.783, 2.269], [5.355, 14.031, 11.521], [6.962, 5.452, 6.919], [4.079, 7.327, 4.103]], "Si": [[7.39, 0.07, 12.146], [12.388, 11.162, 4.73], [8.445, 1.88, 3.336], [2.304, 4.803, 14.495], [6.453, 6.325, 11.358], [1.307, 8.889, 9.455], [0.454, 10.136, 11.833], [14.494, 2.408, 14.266], [5.774, 0.816, 4.056], [7.709, 3.487, 13.169], [8.877, 8.295, 12.846], [5.961, 10.56, 1.177], [5.959, 12.609, 9.837], [2.69, 5.705, 4.996], [9.845, 5.091, 14.533], [11.574, 2.487, 1.898], [1.674, 6.919, 7.327], [3.9, 4.89, 2.116], [11.084, 2.864, 5.53], [10.526, 5.926, 7.18], [11.055, 8.798, 6.654], [6.784, 8.676, 13.895], [8.985, 11.73, 11.36], [5.162, 12.452, 3.229], [1.325, 3.264, 11.582], [5.095, 13.849, 6.816], [10.365, 0.079, 10.28]]}}, "run_times": ["melt and quench on a learned NEP in LAMMPS, and an anneal on PET-MAD-S 1.6, 6 runs (100 atoms): 816 to 868 s each on 4 vCPUs (AMD EPYC).", "r²SCAN+rVV10 relaxation in VASP, 6 runs (100 atoms): 466 to 1,747 s each on 16 vCPUs (AMD EPYC).", "r²SCAN response to a field in VASP, 4 runs (100 atoms): 1,886 to 2,504 s each on 16 vCPUs (AMD EPYC).", "r²SCAN+rVV10 force constants in VASP, 4 runs (100 atoms): 440 to 682 s each on 16 vCPUs (AMD EPYC, Intel Xeon).", "r²SCAN+rVV10 elastic constants in VASP, 6 runs (100 atoms): 993 to 2,201 s each on 16 vCPUs (AMD EPYC, Intel Xeon).", "HSE06 levels in VASP, 4 runs (100 atoms): 145 to 238 s each on 16 vCPUs (AMD EPYC, Intel Xeon).", "r²SCAN optical spectrum in VASP, 4 runs (100 atoms): 355 to 751 s each on 16 vCPUs (AMD EPYC, Intel Xeon)."]}